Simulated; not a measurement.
{"formula": "BaMn2As2", "space_group": "I4/mmm", "property": "relaxed structure and ground state", "method": {"name": "r²SCAN", "program": "VASP 6.6.1", "in_general": "The crystal is relaxed with density functional theory in VASP, a plane-wave PAW code, using r²SCAN, a meta-GGA functional, with spin. DFT starts from a learned potential's guess (PET-MAD or PET-OMat) where that lies near the starting structure, and from the starting structure too where the guess goes far. A few collinear magnetic orders are tried wherever a moment survives, and the relaxation keeps the starting symmetry unless such an order lowers it. All this is at 0 K, for perfectly ordered crystals, without zero-point energy, spin–orbit coupling, a Hubbard U or long-range dispersion forces. VASP gives the energies, forces and stresses, and our own optimiser moves the atoms and the cell, with the stress corrected for the finite cutoff."}, "structure": {"cell": {"a": 4.167, "c": 13.478}, "sites": [["Ba", "2a", 0, 0, 0], ["Mn", "4d", 0, 0.5, 0.25], ["As", "4e", 0, 0, 0.3593]], "relaxed_in": "r²SCAN", "starting_structure": "a calculated one from the Materials Project", "before_relaxation": {"space_group": "I4/mmm", "cell": {"a": 4.264, "c": 13.381}, "sites": [["Ba", "2a", 0, 0, 0], ["Mn", "4d", 0, 0.5, 0.25], ["As", "4e", 0, 0, 0.3619]]}}, "values": {"volume_Å3_per_atom": 23.4, "density_g_per_cm3": 5.63, "formation_energy_eV_per_atom": -0.994, "cohesive_energy_eV_per_atom": 3.84, "band_gap_eV": 0.59, "least_direct_gap_eV": 0.8, "magnetic_order": "antiferromagnetic", "net_spin_moment_μB_per_formula_unit": 0.0, "largest_atomic_spin_moment_μB": 3.94}, "notes_on_the_results": {"notes": ["Relaxed BaMn₂As₂: space group I4/mmm, 5 atoms in the primitive cell, 23.40 Å³ per atom, 5.63 g/cm³", "Neighbours: Ba has 8 As at 3.50 Å [BaAs₈ cube]. Mn has 4 As at 2.55 Å and 4 Mn at 2.95 Å [MnAs₄ tetrahedron]. As has 4 Mn at 2.55 Å and 4 Ba at 3.50 Å. The shortest Ba–Mn distance is 3.96 Å.", "DFT ends in this structure both from the starting structure and from a learned potential's guess.", "Formation energy: −0.994 eV per atom, from bcc Ba (space group Im-3m), antiferromagnetic δ-Mn (space group Im-3m, lower in r²SCAN than its usual form) and black As (space group Cmce, not its usual form).", "Magnetism: antiferromagnetic, with no net moment. Spins are opposed in all of the Mn–Mn pairs at 2.95 Å and in none at 4.17 Å. The spins form alternating (101) layers, 2.0 Å apart. The moments within atomic spheres, whose radii are about 0.4 of each atom's shortest bond and so grow with it, are Mn ±3.94 μB.", "This is the lowest state found from seven collinear starts. On the structure relaxed from parallel spins, rougher runs with fewer k-points give the states these energies in meV per Mn, by the share of Mn–Mn pairs that are opposed: this order (all at 3.01 Å and all at 6.69 Å), −409; all at 3.01 Å and none at 6.69 Å, −393; half at 3.01 Å and all at 6.69 Å, −314; half at 3.01 Å and none at 6.69 Å, −307; parallel, 0. With each relaxed and with the full k-points, this state lies 435 meV per Mn below parallel spins. The list leaves out further states, from −266 up. In the list, the states at −307 and 0 are metals.", "Band gap (r²SCAN): 0.59 eV, indirect, from a point near k = (0.04, 0.03, 0) to a point near k = (0, 0, 0.67). The least direct gap is 0.80 eV, at a point near k = (0, 0, 0.65). Here k is in the reciprocal axes of the conventional cell."]}, "run_times": {"this_calculation": ["VASP, r²SCAN single point, 10 runs (spin-polarised): from 2.1 min (5 atoms, 36 k-points, light settings) to 17 min (10 atoms, 128 k-points, light settings) on 4 vCPUs (AMD EPYC), summing to 75 min.", "VASP, r²SCAN single point, 4 runs (10 atoms, spin-polarised): from 4.8 min (128 k-points, light settings) to 8.2 min (144 k-points, light settings) on 16 vCPUs, summing to 23 min.", "The learned potential PET-OMat, finite-difference Hessian to precondition DFT's relaxation, 6 runs: from 8 s to 14 s (both of those: 5 atoms) on 4 vCPUs (Intel Xeon), summing to 61 s.", "VASP, r²SCAN relaxation, 6 runs (spin-polarised): from 3.9 min (5 atoms, 75 k-points, 3 steps) to 15 min (10 atoms, 36 k-points, 5 steps) on 16 vCPUs, summing to 52 min.", "VASP, r²SCAN single point with band energies (5 atoms, 147 k-points, bands at 137 k-points, spin-polarised): 5.5 min on 16 vCPUs (Intel Xeon).", "Together these used 27 vCPU-hours."]}}